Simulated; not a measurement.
{"property": "segregation of a dopant, solute or vacancy to a planar fault", "host": "Ru", "host_structure": "fcc", "fault": "intrinsic stacking fault on (1 1 1)", "guest": "Ca on a site of Ru", "series": ["Guests on sites of Ru at the intrinsic stacking fault on (1 1 1) in fcc Ru"], "definition": "A segregation energy is that of the cell with the guest at a site, less that with it at the reference, 12.0 Å from the fault's middle. A negative one means that the fault binds the guest.", "method": "r²SCAN in VASP 6.6.1, with plane waves and PAW, in a fixed periodic cell of 132 sites, in which the faults lie 24 Å apart and the guest 9.3 Å from its images. The learned potential PET-MAD, which knows no charge, relaxed 15 starts, with the guest or its neighbours pushed off each site. r²SCAN relaxed every atom, from each ideal site, with no shake to break a start's symmetry. It took the PAW files Ru and Ca_sv, and our own optimiser moved the atoms. Any Bader charges are critic2's, on VASP's grid, and any moments are within the PAW spheres. The plane waves had a cutoff of 350 eV, with Gaussian smearing of 0.2 eV, and energies are taken to zero width. It was relaxed on 4×4×1 k-points, and its energy is on 7×7×2. Each final structure was run with and without spin, on the coarser mesh, and the lower state kept. PBEsol and RPBE repeated the main sites as single points on r²SCAN's structures, at 350 and 350 eV. The structures were scaled by 0.993 for PBEsol and 1.009 for RPBE, which brings the pure host to that functional's own volume. There is no spin–orbit coupling, and no vibration or temperature. Neighbours are listed out to 3.27 Å, or to 1.22 times the nearest one's distance if that is more. The clean fault's and the perfect crystal's values are from smaller cells, with their own meshes and cutoffs.", "known_errors": "No segregation energy has been checked directly. The changes that they imply in an intrinsic fault's energy missed their check against four measured alloys of Cu and Ag, with 5 to 10% of solute: all fell, as measured, but the median error was 75% (8 mJ/m²), and the three of Cu fell too far. Wider or longer cells, or denser k-meshes, moved the energies of ten substitutional solutes in nonmagnetic elemental metals by 0.005 eV (5%) on average, and at most by 0.02. Larger cells weren't tried in compounds. A search with three times the starts and no symmetry changed one of 13 cases drawn at random, none of them an interstitial, by over 0.01 eV. That was Ni in TiN, by 0.06, which can leave its site in several directions. A metal's expansion is an estimate, corrected by the finer mesh's stress and a guessed stiffness, and can differ by 0.05 Å from its relaxed structure's. Any checks and tests that are quoted were made in another program, our DFT code, on like cells. On six nonmagnetic solutes in metals, the two programs' segregation energies differed on average by 0.005 eV (6%) in r²SCAN, and 0.006 (9%) in PBEsol and RPBE.", "doubts": ["Some of these results are doubtful; see the notes after them."], "segregation_energy_on_the_site_nearest_the_fault's_middle_eV": {"r2SCAN": 0.848, "PBEsol": 0.757, "RPBE": 0.822}, "agreement": "The methods agree on the sign. They span 0.091, or 11% of their mean size.", "lowest_site_near_the_fault": {"height_ang": -5.43, "segregation_energy_eV": {"r2SCAN": -0.131, "PBEsol": -0.14, "RPBE": -0.121}}, "sites": [{"height_ang": -1.05, "segregation_energy_eV": {"r2SCAN": 0.848, "PBEsol": 0.757, "RPBE": 0.822}, "r2SCAN": {"without_the_guest": {"stacking": "hexagonal", "neighbours_ang": "3 Ru at 2.614, 3 Ru at 2.658, 6 Ru at 2.677"}, "neighbours_ang": "3 Ru at 2.739, 6 Ru at 2.744, 3 Ru at 2.784", "move_off_the_site_ang": 0.12, "bader_charge_e": 1.1, "segregation_on_the_coarser_mesh_eV": 0.874}}, {"height_ang": -3.22, "segregation_energy_eV": {"r2SCAN": 0.181, "PBEsol": 0.136, "RPBE": 0.174}, "r2SCAN": {"without_the_guest": {"stacking": "cubic", "neighbours_ang": "3 Ru at 2.658, 6 Ru at 2.677, 3 Ru at 2.696"}, "neighbours_ang": "3 Ru at 2.772, 6 Ru at 2.795, 3 Ru at 2.821", "move_off_the_site_ang": 0.1, "bader_charge_e": 1.2, "segregation_on_the_coarser_mesh_eV": 0.241}}, {"height_ang": -5.43, "segregation_energy_eV": {"r2SCAN": -0.131, "PBEsol": -0.14, "RPBE": -0.121}, "r2SCAN": {"without_the_guest": {"stacking": "cubic", "neighbours_ang": "3 Ru at 2.666, 6 Ru at 2.677, 3 Ru at 2.696"}, "neighbours_ang": "6 Ru at 2.801, 3 Ru at 2.820, 3 Ru at 2.833", "move_off_the_site_ang": 0.0, "bader_charge_e": 1.2, "segregation_on_the_coarser_mesh_eV": -0.086}}, {"height_ang": -9.79, "segregation_energy_eV": {"r2SCAN": -0.033}, "r2SCAN": {"without_the_guest": {"stacking": "cubic", "neighbours_ang": "9 Ru at 2.676, 3 Ru at 2.682"}, "neighbours_ang": "6 Ru at 2.805, 6 Ru at 2.829", "move_off_the_site_ang": 0.0, "bader_charge_e": 1.2, "segregation_on_the_coarser_mesh_eV": -0.011}}, {"height_ang": -11.97, "role": "the reference", "stands_at_eV": 0.0, "r2SCAN": {"without_the_guest": {"stacking": "cubic", "neighbours_ang": "12 Ru at 2.676"}, "neighbours_ang": "6 Ru at 2.802, 6 Ru at 2.828", "move_off_the_site_ang": 0.0, "bader_charge_e": 1.2}}], "change_in_the_fault's_energy_for_each_percent_of_those_sites_mJ_per_m2": {"about": "It's an estimate for dilute guests spread at random, with no segregation. One part sums the energies on the 6 atomic planes of Ru nearest the fault, and is uncertain by about 5.1, from the reference alone. The other is from the fault's own stress, as each per cent changes the lattice by +0.261%, taken as alike along all axes.", "r2SCAN": 28.0, "its_parts": {"from_the_sites": 46.4, "from_the_lattice": -18.5}}, "relaxation_volume_at_the_reference_from_the_cell's_pressure_r2SCAN_ang3": 10.6, "clean_fault_r2SCAN": {"energy_mJ_per_m2": -605, "expansion_along_the_normal_ang": -0.1, "volume_for_each_site_ang3": 13.51}, "perfect_crystal_r2SCAN": {"space_group": "Fm-3m (225)", "unstrained_cell_to_which_the_indices_refer": {"a_ang": 3.786, "b_ang": 3.786, "c_ang": 3.786, "alpha": 90.0, "beta": 90.0, "gamma": 90.0}, "bulk_modulus_at_fixed_shape_and_sites_GPa": 333}, "structures_r2SCAN": {"about": "The atoms are those nearest the guest, in Å from it, with z along the fault's normal.", "cell_ang": [[8.031, -4.637, 0.0], [0.0, 9.273, 0.0], [0.0, 0.0, 23.945]], "at_a_height_of_-1.05_ang": ["Ca 0.000 0.000 0.000", "Ru 1.428 0.825 -2.187", "Ru 0.000 -1.649 -2.187", "Ru -1.428 0.825 -2.187", "Ru 1.372 2.373 0.123", "Ru 2.741 0.001 0.123", "Ru -1.370 -2.375 0.123", "Ru 1.370 -2.375 0.123", "Ru -2.741 0.001 0.123", "Ru -1.372 2.373 0.123", "Ru 1.360 0.785 2.299", "Ru 0.000 -1.570 2.299", "Ru -1.360 0.785 2.299", "Ru -2.645 -1.527 -2.021", "Ru 2.645 -1.527 -2.021", "Ru 0.000 3.054 -2.021", "Ru -2.663 -1.537 2.225", "Ru 2.663 -1.537 2.225", "Ru 0.000 3.075 2.225", "Ru 0.000 0.000 4.367", "Ru -1.331 -0.769 -4.274", "Ru 0.000 1.537 -4.274", "Ru 1.331 -0.769 -4.274", "Ru 2.695 3.078 -2.059", "Ru 4.013 0.795 -2.059", "Ru -1.318 -3.873 -2.059", "Ru 1.318 -3.873 -2.059", "Ru -4.013 0.795 -2.059", "Ru -2.695 3.078 -2.059", "Ru 4.015 2.318 0.125"], "at_the_reference": ["Ca 0.000 0.000 0.000", "Ru 1.401 2.427 0.000", "Ru 2.802 0.000 0.000", "Ru -1.401 -2.427 0.000", "Ru 1.401 -2.427 0.000", "Ru -2.802 0.000 0.000", "Ru -1.401 2.427 0.000", "Ru 1.411 0.815 -2.311", "Ru -1.411 -0.815 2.311", "Ru 1.411 -0.815 2.311", "Ru 0.000 -1.629 -2.311", "Ru 0.000 1.629 2.311", "Ru -1.411 0.815 -2.311", "Ru 2.624 1.515 2.148", "Ru -2.624 -1.515 -2.148", "Ru 0.000 -3.030 2.148", "Ru 2.624 -1.515 -2.148", "Ru -2.624 1.515 2.148", "Ru 0.000 3.030 -2.148", "Ru -4.003 -0.791 2.201", "Ru 2.687 3.072 -2.201", "Ru -2.687 -3.072 2.201", "Ru 4.003 0.791 -2.201", "Ru -1.317 -3.863 -2.201", "Ru 2.687 -3.072 2.201", "Ru 1.317 -3.863 -2.201", "Ru 4.003 -0.791 2.201", "Ru -4.003 0.791 -2.201", "Ru -1.317 3.863 2.201", "Ru -2.687 3.072 -2.201"]}, "notes_on_the_results": {"doubts": ["The two farthest sites differ by 0.033 eV, or 4% of the largest energy near the fault, so the reference is that uncertain."]}, "run_times": ["r²SCAN relaxation of the perfect crystal, in VASP (1 atoms): 294 s on 16 vCPUs (AMD EPYC).", "r²SCAN relaxation of a fault, with single points of it and of the perfect crystal, in VASP (11 atoms): 1,839 s on 32 vCPUs (AMD EPYC).", "a search of a guest's sites and forms on the learned potential PET-MAD (132 atoms): 115 s on 16 vCPUs (AMD EPYC).", "r²SCAN runs of the wide cell without a guest, in VASP, 2 runs (132 atoms): 5,444 to 8,462 s each on 32 vCPUs (AMD EPYC).", "r²SCAN relaxation and single point of a guest at one site, in VASP, 5 runs (132 atoms): 4,939 to 6,759 s each on 32 vCPUs (AMD EPYC, Intel Xeon).", "PBEsol search for the perfect crystal's volume, in VASP (1 atoms): 49 s on 16 vCPUs (AMD EPYC).", "PBEsol single points on r²SCAN's structures, in VASP, 4 runs (132 atoms): 1,979 to 3,452 s each on 32 vCPUs (AMD EPYC, Intel Xeon).", "RPBE search for the perfect crystal's volume, in VASP (1 atoms): 65 s on 16 vCPUs (AMD EPYC).", "RPBE single points on r²SCAN's structures, in VASP, 4 runs (132 atoms): 2,748 to 3,646 s each on 32 vCPUs (AMD EPYC, Intel Xeon)."]}